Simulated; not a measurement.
{"subject": "Diffusion of one Co adatom on diamond(111), with one H on each top C atom", "series": ["Adatoms on diamond(111), with one H on each top C atom, in which the adatom changes"], "substrate": "The cell has C₉₆H₃₂ and one adatom, in 10.06 × 10.06 Å at 120°, and is 22.3 Å high. The slab was cut from the bulk crystal, with 3 bilayers and an H-capped back. The lowest bilayer and its H are held. Its lattice constants are r²SCAN+rVV10's. The clean slab was relaxed in each semilocal method, also from one random shake, which found nothing lower by over 0.02 eV.", "method": {"r²SCAN+rVV10": "Plane-wave PAW in the DFT code, with a cutoff of 510 eV (the middle of a smooth one), 2 × 2 k-points centred on Γ, Gaussian smearing of 0.01 eV extrapolated to zero, and a dipole correction. Spin is collinear, with a free moment. Each site and saddle is converged to 0.03 eV/Å on DFT's own forces, and each saddle's DFT curvature along its path is negative or nearly zero, unless a doubt says otherwise. Forces had an SCF tolerance of 1e-6 eV an atom, which is looser than the default. Each energy had the default, and the program's search for lower electronic states.", "rev-vdW-DF2": "Converged in the same way in the same cell, with a cutoff of 510 eV. r²SCAN+rVV10's points didn't give its barriers, so it had a search of its own, from those paths.", "PBEsol": "Converged in the same way in the same cell, with a cutoff of 510 eV. r²SCAN+rVV10's points didn't give its barriers, so it had a search of its own, from those paths.", "HSE06+D3(BJ)": "Single points on r²SCAN+rVV10's structures, at 510 eV, with the search for lower electronic states. D3 has its published weights, under which its coefficients can jump along a path, so the barriers are HSE06's without it. Only each route's highest saddle was repeated.", "search": "The learned potential PET-OMat-S v1.0.0, corrected to this case's 90 r²SCAN+rVV10 points, proposed the structures. From 6 unlike places it found 4 sites and traced 7 paths between sites. Exchange with the surface's atoms isn't covered. Every energy here is DFT's, but which sites a saddle joins, and the stability of each point in other directions, rest on that corrected potential. Two uncorrected potentials also relaxed starts on and between the surface's caps. DFT tried 3 proposals of theirs, which gave a site under the lowest until then. One more round let routes stop at minima beneath the surface that lie above the lowest site, and gave no clearly lower route on the corrected potential.", "left_out": "The energies have no zero-point or thermal part, and no spin–orbit coupling. The cell is neutral, and the surface has no defects but those named."}, "known_errors": ["Against 87 measured barriers on flat faces, mostly of metals, r²SCAN+rVV10's median error is 26% (0.08 eV), more often too high than too low, which misses our mark of 20%. Between cases that share an adatom or a substrate and differ by over 0.1 eV, it has the right order in 169 of 186 pairs, with a mean error of 47% of the mean difference. The measurements have errors too, and those of different laboratories sometimes differ severalfold. Only 9 of them aren't on metals (Ge(001), Si(001), TiO2(110), graphene), and there the median error is 31% (0.09 eV), or 26% in PBEsol.", "Against 26 measured adsorption energies of metal atoms, nearly all on metals, r²SCAN+rVV10's median error is 26% (0.53 eV; always guessing the measured median gives 15%), and it binds too strongly in 21. That misses our mark of 10%.", "A harder search from other starts, begun on another potential, was made for 19 random cases of this sort (4 slower ones, on the less symmetric faces above all, had not ended, and may do worse). It changed 1 of 18 barriers by over 0.03 eV (+0.12 eV), and 3 more had a value in only one of the searches. Rearranged structures are only met by chance, and it met one over 0.1 eV below the usual search's lowest in 4 of those cases. In one its lowest site was 0.1 eV (3%) lower.", "Thicker or wider slabs of this sort weren't tried with an adatom."], "meanings": "An adsorption energy is from the clean slab and the free atom, and is negative where the atom binds. A barrier for hopping is the highest saddle on the lowest route that was found from the adatom's lowest site to a copy of it, less that site's energy. A structure counts as rearranged, and not as a site, if an atom of the slab has left its place, or if the adatom lies over 2 Å below where it would touch the slab from above (by covalent radii). Hydrogen isn't counted in that height, and at a site the hydrogens may have turned, and one may have left its atom, by up to 4.2 Å.", "doubts": ["Some of these results are doubtful; see the notes after them."], "energies_eV": {"barrier for hopping, in the easiest direction": {"rev-vdW-DF2": 1.108, "PBEsol": 0.799}, "adsorption energy": {"r²SCAN+rVV10": -0.49, "rev-vdW-DF2": -0.701, "PBEsol": -1.077}}, "not_found": ["r²SCAN+rVV10 has no barrier for hopping in the easiest direction, as it didn't converge on a saddle at the top of the path."], "agreement_between_methods": ["The barrier for hopping spans 0.309 eV among these 2 methods, or 32% of their mean size.", "The adsorption energy spans 1.316 eV among these 4 methods, or 210% of their mean size.", "They disagree on the sign of the adsorption energy."], "rates_per_second": {"about": "At 25, 100, 250 and 400 °C, for crossing one copy of that saddle from the site that its barrier counts from, by transition-state theory with no tunnelling or recrossing. The prefactors haven't been checked against measurements, and an error of 0.1 eV in a barrier changes a rate 49-fold at 25 °C and 5.6-fold at 400 °C.", "hopping, in the easiest direction": {"prefactor": "6.2e12, 7.8e12, 1.1e13, 1.4e13 (assumed to be kT/h, so these rates may be tenfold off or more)", "rev-vdW-DF2": "1.2e-6, 8.4e-3, 2.3e2, 7.1e4", "PBEsol": "1.9e-1, 1.3e2, 2.2e5, 1.5e7", "fastest_over_slowest": "1.7e5, 1.5e4, 9.5e2, 2.1e2"}}, "sites_and_saddles_in_r²SCAN+rVV10": {"lowest site": {"nearest_neighbours_A": "1 H at 1.49, 1 C at 1.92", "height_over_the_clean_slab's_outermost_atom_A": 0.68, "most_displaced_atom_of_the_slab": "H, by 1.64 Å, with its neighbours 1 Co at 1.49 Å", "adatom's_Bader_charge_e": 0.51, "adatom's_Hirshfeld_moment_muB": 1.21, "cell's_moment_muB": 1.0, "highest_filled_and_lowest_empty_level_at_the_sampled_k_points_from_the_vacuum_eV": {"r²SCAN+rVV10": [-4.05, -2.5], "HSE06+D3(BJ)": [-4.71, -2.01]}, "atoms_around_the_adatom_A": "Co 0.00 0.00 0.00; H -0.56 1.08 0.86; C -0.22 0.63 -1.80; H 1.06 -1.55 -0.66; H -1.49 -1.54 -0.68; C -0.22 -0.81 -2.29; H 2.30 0.64 -0.68; C 1.04 -1.53 -1.79; C -1.48 -1.54 -1.80; C 1.03 1.36 -2.27; H -2.74 0.64 -0.67; C 2.30 0.64 -1.79; C -1.47 1.36 -2.25; H 1.03 2.81 -0.68; H -1.47 2.82 -0.67; C -2.74 0.64 -1.78; C 2.30 -0.81 -2.27; C 1.04 2.82 -1.78; C -1.48 2.82 -1.77; C -2.74 -0.81 -2.27; H -0.22 -3.72 -0.68; C 1.04 -2.99 -2.27; C -0.22 -0.82 -3.84; H 3.55 -1.54 -0.68; C -1.48 -2.99 -2.27; C -0.22 -3.72 -1.78; C 1.04 1.37 -3.82"}, "other site 1": {"energy_over_the_lowest_site_eV": 0.042, "nearest_neighbours_A": "1 H at 2.07, 2 H at 2.08, 3 C at 2.97", "height_over_the_clean_slab's_outermost_atom_A": 1.47, "most_displaced_atom_of_the_slab": "H, by 0.02 Å", "adatom's_Bader_charge_e": 0.02, "adatom's_Hirshfeld_moment_muB": 2.75, "cell's_moment_muB": 3.0, "highest_filled_and_lowest_empty_level_at_the_sampled_k_points_from_the_vacuum_eV": {"r²SCAN+rVV10": [-4.07, -2.74]}, "atoms_around_the_adatom_A": "Co 0.00 0.00 0.00; H 1.27 0.73 -1.47; H 0.00 -1.47 -1.47; H -1.28 0.73 -1.47; C 1.25 0.72 -2.59; C 0.00 -1.45 -2.59; C -1.26 0.72 -2.59; H 2.50 -1.45 -1.47; H 0.00 2.89 -1.47; H -2.51 -1.45 -1.47; C 1.26 -0.73 -3.07; C 0.00 1.45 -3.07; C -1.26 -0.73 -3.07; C 2.51 -1.45 -2.58; C 0.00 2.90 -2.58; C -2.52 -1.45 -2.58; H 3.77 0.73 -1.47; H 2.51 2.90 -1.47; H 1.25 -3.63 -1.47; H -2.52 2.90 -1.47; H -1.26 -3.63 -1.47; H -3.78 0.73 -1.47"}, "other site 2": {"energy_over_the_lowest_site_eV": 0.048, "nearest_neighbours_A": "3 H at 2.05, 3 C at 2.93, 1 C at 3.03", "height_over_the_clean_slab's_outermost_atom_A": 1.43, "most_displaced_atom_of_the_slab": "H, by 0.03 Å", "adatom's_Bader_charge_e": 0.02, "adatom's_Hirshfeld_moment_muB": 2.75, "cell's_moment_muB": 3.0, "highest_filled_and_lowest_empty_level_at_the_sampled_k_points_from_the_vacuum_eV": {"r²SCAN+rVV10": [-4.07, -2.7]}, "atoms_around_the_adatom_A": "Co 0.00 0.00 0.00; H -1.28 -0.74 -1.42; H 1.28 -0.74 -1.42; H 0.00 1.48 -1.42; C -1.26 -0.73 -2.55; C 1.26 -0.73 -2.55; C 0.00 1.45 -2.55; C 0.00 0.00 -3.03; H 0.00 -2.90 -1.43; H -2.51 1.45 -1.43; H 2.51 1.45 -1.43; C 0.00 -2.90 -2.53; C -2.51 1.45 -2.53; C 2.52 1.45 -2.53; C -1.26 -2.18 -3.02; C -2.52 0.00 -3.02; C 1.26 -2.18 -3.02; C -1.26 2.18 -3.02; C 2.52 0.00 -3.02; C 1.26 2.18 -3.02; H -2.51 -2.90 -1.43; H -3.77 -0.72 -1.43; H 2.52 -2.90 -1.43; H 3.77 -0.72 -1.43; H -1.26 3.63 -1.43; H 1.26 3.63 -1.43"}}, "in_the_other_searches": {"rev-vdW-DF2": {"lowest site": {"nearest_neighbours_A": "1 H at 1.49, 1 C at 1.92", "size_of_the_adatom's_moment_muB": 1.05}, "saddle of the easiest hop": {"nearest_neighbours_A": "1 H at 1.49, 2 H at 2.05, 1 C at 2.10", "size_of_the_adatom's_moment_muB": 1.16}}, "PBEsol": {"lowest site": {"nearest_neighbours_A": "1 H at 1.48, 1 H at 1.88, 1 C at 1.90", "size_of_the_adatom's_moment_muB": 1.03}, "saddle of the easiest hop": {"nearest_neighbours_A": "1 H at 1.47, 1 H at 1.48, 1 H at 1.84, 1 C at 1.99, 1 C at 2.02, 1 C at 2.04", "size_of_the_adatom's_moment_muB": 0.93}}}, "clean_surface": {"band_edges_on_a_Γ_centred_3x3_mesh_from_the_vacuum_eV": {"r²SCAN+rVV10": [-3.81, -0.71], "HSE06+D3(BJ)": [-4.24, -0.72]}, "the_same_at_the_k_points_of_the_adatom's_runs,_which_can_miss_the_edges": {"r²SCAN+rVV10": [-3.81, -0.7], "HSE06+D3(BJ)": [-4.24, -0.72]}}, "free_atom": {"moment_muB": {"r²SCAN+rVV10": 3.0, "rev-vdW-DF2": 3.0, "PBEsol": 3.0, "HSE06+D3(BJ)": 3.0}}, "notes_on_the_results": {"doubts": ["In rev-vdW-DF2 a saddle lies above the free atom, so the atom may leave the surface before it makes that hop.", "At the lowest site one C–H bond has gone from 1.10 to 2.72 Å, with that H 1.49 Å from the adatom. So the adsorption energy includes a partial or whole reaction with the surface, and a hop may break and remake such bonds. Routes on which the atom carries that H away weren't counted, and may be far easier."]}, "run_times": ["r²SCAN+rVV10 relaxation of a clean slab (128 atoms): 45 s on 16 vCPUs (AMD EPYC).", "search for sites and paths on the learned potential PET-OMat-S v1.0.0 (129 atoms): 205 s on 16 vCPUs (AMD EPYC).", "r²SCAN+rVV10 single points that steer the search in the DFT code, 9 runs (129 atoms): 79 to 687 s each on 16 vCPUs (AMD EPYC, AMD EPYC 9755, Intel Xeon, Intel Xeon 6975P-C).", "search for sites and paths on the learned potential PET-OMat-S v1.0.0, corrected to the DFT points so far, 22 runs (129 atoms): 140 to 5,029 s each on 16 vCPUs (AMD EPYC, Intel Xeon).", "r²SCAN+rVV10 points that settle a minimum, and its search for lower states, in the DFT code, 8 runs (129 atoms): 289 to 2,790 s each on 16 vCPUs (AMD EPYC, AMD EPYC 9755, Intel Xeon).", "r²SCAN+rVV10 points that settle a saddle, and its search for lower states, in the DFT code, 8 runs (129 atoms): 256 to 9,057 s each on 16 vCPUs (AMD EPYC, Intel Xeon).", "search for sites between the caps, on the learned potential PET-OMat-S v1.0.0 (129 atoms): 69 s on 16 vCPUs (Intel Xeon).", "search for sites between the caps, on the learned potential PET-MAD-S v1.6.0 (129 atoms): 124 s on 16 vCPUs (AMD EPYC).", "r²SCAN+rVV10 single point of a clean slab, with the search for lower states, in the DFT code (128 atoms): 45 s on 16 vCPUs (AMD EPYC).", "r²SCAN+rVV10 states of a free atom in the DFT code (1 atoms): 152 s on 8 vCPUs (AMD EPYC).", "r²SCAN+rVV10 single point of a clean slab, for its band edges, in the DFT code (128 atoms): 9 s on one H200.", "rev-vdW-DF2 relaxation of a clean slab, 2 runs (128 atoms): 20 to 63 s each on 16 vCPUs (AMD EPYC).", "rev-vdW-DF2 single point of a clean slab, with the search for lower states, in the DFT code (128 atoms): 54 s on 16 vCPUs (AMD EPYC).", "rev-vdW-DF2 states of a free atom in the DFT code (1 atoms): 67 s on 8 vCPUs (AMD EPYC).", "rev-vdW-DF2 points that settle a minimum, and its search for lower states, in the DFT code, 3 runs (129 atoms): 121 to 430 s each on 16 vCPUs (AMD EPYC, Intel Xeon).", "rev-vdW-DF2 single points that steer the search in the DFT code, 7 runs (129 atoms): 112 to 589 s each on 16 vCPUs (AMD EPYC, Intel Xeon, Intel Xeon 6975P-C).", "rev-vdW-DF2 points that settle a saddle, and its search for lower states, in the DFT code (129 atoms): 347 s on 16 vCPUs (AMD EPYC).", "PBEsol relaxation of a clean slab, 2 runs (128 atoms): 10 to 36 s each on 16 vCPUs (AMD EPYC).", "PBEsol single point of a clean slab, with the search for lower states, in the DFT code (128 atoms): 37 s on 16 vCPUs (AMD EPYC).", "PBEsol states of a free atom in the DFT code (1 atoms): 52 s on 8 vCPUs (AMD EPYC).", "PBEsol points that settle a minimum, and its search for lower states, in the DFT code, 2 runs (129 atoms): 201 to 346 s each on 16 vCPUs (AMD EPYC, Intel Xeon).", "PBEsol single points that steer the search in the DFT code, 10 runs (129 atoms): 39 to 1,513 s each on 16 vCPUs (AMD EPYC, Intel Xeon).", "PBEsol points that settle a saddle, and its search for lower states, in the DFT code, 4 runs (129 atoms): 196 to 576 s each on 16 vCPUs (AMD EPYC).", "HSE06+D3(BJ) single point of a clean slab, with the search for lower states, in the DFT code (128 atoms): 29 s on one H200.", "HSE06+D3(BJ) states of a free atom in the DFT code (1 atoms): 136 s on 8 vCPUs (AMD EPYC).", "HSE06+D3(BJ) single point of a clean slab, for its band edges, in the DFT code (128 atoms): 12 s on one H200.", "HSE06+D3(BJ) single points, with the search for lower states, in the DFT code (129 atoms): 37 s on one H100."]}